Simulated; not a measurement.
{"formula": "Cs2TlCrCl6", "space_group": "Fm-3m", "property": "relaxed structure and formation energy", "method": {"name": "r²SCAN+U+rVV10 (U = 1 eV on Cr)", "program": "our DFT code", "known_error": "On oxides and halides with a U in our tests, it missed measured formation enthalpies by 0.03 eV per atom and volumes by 2% on average. Its competing phases and elements may have used any of our builds. Put on one zero, their energies agreed within 0.13 meV per atom in nine of ten, but about one magnetic run in fifty ended in another state."}, "notes": ["A learned potential took the relaxation's first steps, and DFT finished it. No distortion of lower symmetry was looked for, except any that an order of spins or orbitals brings, so the crystal may be unstable against one.", "The values with spin–orbit coupling rest on a further run, with no atom moved and the spins started along c. All the others leave it out. In our tests on six compounds, our DFT code and VASP differed by 0.01 eV per atom on average in the coupling's effect on the formation energy.", "The hull is built from a list of measured and predicted phases of these elements, in the same method. Most of those were relaxed by a learned potential and then loosely by DFT, which in a few left the potential's cell as it was.", "The energies of the metals with a U, and of O₂, F₂ and Cl₂, each have a shift that is fitted to measured formation enthalpies.", "The formation energy is relative to bcc Cs, hcp Tl, Cr's fitted energy and Cl₂'s fitted energy.", "Our list of phases has no other structure of this formula, so none was compared.", "Its gap is called direct or indirect in the zone of the magnetic cell, which is twice as large as the crystal's primitive cell and folds its bands.", "In our tests on five chlorides and bromides, the gap in r²SCAN with a U was up to 1.5 eV too narrow.", "r²SCAN+U+rVV10 can choose the wrong magnetic order, or give one to a crystal that really has none."], "values": {"formation_energy_eV_per_atom": -1.776, "energy_above_hull_meV_per_atom": 6, "band_gap_eV": 2.47, "gap_is_direct": true, "least_direct_gap_eV": 2.47, "density_g_per_cm3": 4.03, "volume_Å3_per_atom": 30.25, "magnetic_order": "antiferromagnetic", "kind_of_order_is_decided_in_this_method": true, "net_moment_μB_per_formula_unit": 0.0, "formation_energy_with_spin_orbit_eV_per_atom": -1.758, "band_gap_with_spin_orbit_eV": 2.38, "dimensions_of_bonding": 3, "is_polar": false, "nearest_neighbours_Å": {"Cr–Cl": 2.36, "Tl–Cl": 2.97, "Cs–Cl": 3.78}, "neighbours": {"Cs": "12 Cl at 3.78 Å [CsCl₁₂ cuboctahedron]", "Tl": "6 Cl at 2.97 Å [TlCl₆ octahedron]", "Cr": "6 Cl at 2.36 Å [CrCl₆ octahedron]", "Cl": "1 Cr at 2.36 Å, 1 Tl at 2.97 Å (Cr–Cl–Tl 180°) and 4 Cs at 3.78 Å"}, "lowest_mixture_of_other_formulas": [{"formula": "Cs3Cr2Cl9", "space_group": "P6_3/mmc", "share_of_atoms": 0.7, "formation_energy_eV_per_atom": -1.889, "structure_is_from": "the Materials Project"}, {"formula": "TlCl", "space_group": "Pm-3m", "share_of_atoms": 0.2, "formation_energy_eV_per_atom": -1.158, "structure_is_from": "the Materials Project"}, {"formula": "CsCl", "space_group": "Pm-3m", "share_of_atoms": 0.1, "formation_energy_eV_per_atom": -2.285, "structure_is_from": "the Materials Project"}], "energy_above_that_mixture_meV_per_atom": 6}, "structure": {"cell": {"a": 10.656}, "sites": [["Cs", "8c", 0.25, 0.25, 0.25], ["Tl", "4a", 0, 0, 0], ["Cr", "4b", 0.5, 0.5, 0.5], ["Cl", "24e", 0.2786, 0, 0]], "relaxed_in": "r²SCAN+U+rVV10 (U = 1 eV on Cr)", "before_relaxation": {"source": "a calculated one from the Alexandria database", "space_group": "Fm-3m", "cell": {"a": 10.88}, "sites": [["Cs", "8c", 0.25, 0.25, 0.25], ["Tl", "4a", 0, 0, 0], ["Cr", "4b", 0.5, 0.5, 0.5], ["Cl", "24e", 0.2817, 0, 0]]}}, "notes_on_the_results": {"notes": ["Through its 6 Cl, Tl shares corners with 6 Cr. Through its 6 Cl, Cr shares corners with 6 Tl. That count leaves out Cs.", "The relaxed crystal is itself among the listed phases, one from OQMD.", "Occupations of the d shells' natural orbitals, out of 1 for each spin, with U = 1 eV on Cr: Cr, majority 0.98 × 3, 0.39 × 2 and minority 0.25 × 2, 0.08 × 3."]}, "run_times": {"relaxation_and_ground_state": ["The learned potential PET-OMat, first guess at the structure, which DFT may not use (10 atoms): 8 s on 4 vCPUs (AMD EPYC).", "Our DFT code, r²SCAN+U+rVV10 single point, 5 runs (spin-polarised): from 8 s (10 atoms, 3×3×3 k-mesh, light settings) to 18 s (20 atoms, 16 k-points, light settings) on 4 vCPUs (Intel Xeon), summing to 65 s.", "Our DFT code, r²SCAN+U+rVV10 relaxation (10 atoms, 3×3×3 k-mesh, spin-polarised, 5 steps): 20 s on 4 vCPUs (Intel Xeon).", "Our DFT code, r²SCAN+U+rVV10 relaxation, 3 runs (spin-polarised): from 5 s (10 atoms, 5×5×5 k-mesh, 2 steps) to 12 s (20 atoms, 64 k-points, 3 steps) on 16 vCPUs (AMD EPYC), summing to 24 s.", "Our DFT code, r²SCAN+U+rVV10 single point (10 atoms, 3×3×3 k-mesh, light settings): 12 s on 4 vCPUs (Intel Xeon).", "Our DFT code, r²SCAN+U+rVV10 single point (20 atoms, 64 k-points, spin-polarised): 38 s on 16 vCPUs (AMD EPYC).", "Our DFT code, r²SCAN+U+rVV10 relaxation (20 atoms, 64 k-points, spin-polarised, 3 steps): 88 s on 16 vCPUs (AMD EPYC).", "Our DFT code, r²SCAN+U+rVV10 single point with band energies, 3 runs (20 atoms, spin-polarised): from 10 s (64 k-points, bands at 8 k-points) to 15 s (16 k-points, bands at 8 k-points) on 16 vCPUs, summing to 40 s.", "Our DFT code, r²SCAN+U+rVV10+SOC single point with band energies (20 atoms, 16 k-points, bands at 8 k-points): 24 s on 16 vCPUs (AMD EPYC).", "Together these used 64 vCPU-minutes."]}}